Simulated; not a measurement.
{"formula": "La5ScMg2", "space_group": "I4/mmm", "property": "plasma frequency and Fermi velocity", "method": {"name": "r²SCAN", "program": "The DFT code and BoltzTraP2 26.3.1", "known_error": "In our tests on 28 metals, its plasma frequencies missed the measured ones by 13% in the median and were mostly too high, most of all in the magnets Fe and FeSn, at 1.7 and 2.6 times the measured."}, "notes": ["BoltzTraP2 interpolated the bands from 1836 irreducible k-points. The sums over the Fermi surface are at 300 K, without spin–orbit coupling. The plasma frequency is Drude's, unscreened. All electrons are taken to have one mean free path λ, which isn't calculated. Correlations that make electrons heavier are left out.", "These are the figures of the magnetic order that is given, and can change much with that order."], "caution": "The crystal's structure or ground state is in some doubt; see the notes after the results.", "values": {"plasma_frequency_eV": 2.55, "rms_fermi_velocity_1e5_m_per_s": 2.67, "resistivity_times_mean_free_path_1e-16_ohm_m2": 22.7, "lowest_plasma_frequency_eV": 2.32, "highest_plasma_frequency_eV": 2.65, "resistivity_times_mean_free_path_along_best_axis_1e-16_ohm_m2": 21.8, "resistivity_times_mean_free_path_along_worst_axis_1e-16_ohm_m2": 24.7}, "structure": {"cell": {"a": 8.191, "c": 7.817}, "sites": [["La", "2a", 0, 0, 0], ["La", "8f", 0.25, 0.25, 0.25], ["Sc", "2b", 0, 0, 0.5], ["Mg", "4c", 0, 0.5, 0]], "relaxed_in": "r²SCAN", "starting_structure": "a calculated one from the Alexandria database"}, "ground_state": {"method": "r²SCAN", "program": "dft", "energy_above_hull_meV_per_atom": 94, "magnetic_order": "antiferromagnetic", "kind_of_order_is_decided_in_this_method": false}, "notes_on_the_results": {"notes": ["The plasma frequency is 2.65 eV in the ab plane and 2.32 along c, with a root mean square of 2.55. On their own k-mesh, these sums have 1.14 states per eV and atom at the Fermi level.", "The resistivity times λ is 21.8 × 10⁻¹⁶ Ω m² in the ab plane and 24.7 along c, with a harmonic mean of 22.7.", "The remaining notes are on the crystal's structure and ground state.", "The magnetic order is undecided, since the lowest states are too close to rank with confidence. Only some starts reach its moments, and DFT often gives such a metal moments that the real one lacks, so this one's may not be real."]}, "run_times": {"this_property": ["r²SCAN single point with band energies, 15 runs (16 atoms, 180 k-points, spin-polarised): from 56 s (bands at 24 k-points) to 4.8 min (bands at 320 k-points) on 16 vCPUs, summing to 35 min.", "BoltzTraP2, band interpolation and Boltzmann transport, 6 runs (16 atoms): from 4 s (36 bands, 24 irreducible k-points) to 41 s (40 bands, 1,836 irreducible k-points) on 4 vCPUs (Intel Xeon), summing to 73 s.", "Together these used 9.5 vCPU-hours."]}}